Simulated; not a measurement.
{"formula": "Zr2CuZn3", "space_group": "Pmm2", "property": "magnetic ground state among collinear orders", "method": {"name": "r²SCAN", "program": "dft", "known_error": "On metals with no moment on V to Ni or in an f shell in our tests, it told rightly whether a magnet has a net moment or is an antiferromagnet in 4 of 7, gave moments to 7 of 18 that have no magnetic order, and made weak magnets' moments several times too large. Its competing phases and elements may have used any of our builds. Put on one zero, their energies agreed within 0.13 meV per atom in nine of ten, but about one magnetic run in fifty ended in another state."}, "notes": ["The moments are spins alone, and a site's is that within a sphere whose radius is about 0.4 of its atom's shortest bond.", "A label such as Zr1 counts that element's sites, in the structure's order.", "The polarisation is averaged over about 0.1 eV."], "caution": "Some of these results are doubtful; see the notes after them.", "structure": {"cell": {"a": 3.154, "b": 4.27, "c": 7.408}, "sites": [["Zr", "1a", 0, 0, 0], ["Zr", "1b", 0, 0.5, 0.4798], ["Cu", "1c", 0.5, 0, 0.3242], ["Zn", "1c", 0.5, 0, 0.656], ["Zn", "1d", 0.5, 0.5, 0.1557], ["Zn", "1d", 0.5, 0.5, 0.8213]], "relaxed_in": "r²SCAN", "starting_structure": "a calculated one from the Alexandria database"}, "values": {"magnetic_order": "ferromagnetic", "kind_of_order_is_decided_in_this_method": false, "net_moment_μB_per_formula_unit": 0.34, "magnetisation_T": 0.04, "site_moments_μB": {"Zr1": -0.07, "Zr2": 0.23}, "spin_polarisation_at_fermi_level_percent": 5, "list_of_orders": [{"order": "parallel spins", "energy_meV_per_magnetic_atom": 0}, {"order": "spins opposed in none of the Zr2–Zr2 pairs at 4.26 Å and all at 7.40 Å", "energy_meV_per_magnetic_atom": 0.3}, {"order": "spins opposed in all of the Zr2–Zr2 pairs at 4.26 Å and none at 7.40 Å", "energy_meV_per_magnetic_atom": 1.4}, {"order": "spins opposed in all of the Zr2–Zr2 pairs at 4.26 Å and all at 7.40 Å", "energy_meV_per_magnetic_atom": 2.2}]}, "ground_state": {"method": "r²SCAN", "program": "dft", "energy_above_hull_meV_per_atom": 49}, "notes_on_the_results": {"notes": ["By their coarse meshes of k-points, the list's energies can be several meV off.", "The magnetic order is undecided, since the lowest states are too close to rank with confidence. One of them has opposed spins and no net moment, and the values are for another. DFT often gives a metal weak moments that the real one lacks, so this one's may not be real.", "This is the lowest state found from nine collinear starts. The list's distances and energies, per magnetic atom, are from rougher runs with fewer k-points, on the structure relaxed from parallel spins. With the full k-points, and relaxed only where that promised a gain, the best other state lies 2.9 meV per magnetic atom higher. The list leaves out the state without moments, which lies at +3.4. The atoms that count as magnetic here are half of the Zr."]}}